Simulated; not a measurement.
{"material": "amorphous SiO₂/largely crystalline HfO₂ with an oxide layer of 75% Y and 25% W", "family": "dipole layers between amorphous silica and largely crystalline hafnia", "design": {"dopant": "Y", "codopant": "W", "share": 25}, "added_cations_1e14_per_cm2": {"W": 1.81, "Y": 5.44}, "method": "Learned potentials made this structure. NEP89 quenched the two films, and PET-MAD relaxed them, and then, with every mass set to 25 u, melted the middle of the stack at 5000 K, held it at 3200 K for 4.5 ps, cooled it to 1400 K in 9 ps and then to 100 K, and relaxed it. r²SCAN at 500 eV (PAW, Γ point, dipole correction) then relaxed it for up to 12 steps, towards 0.12 eV/Å. Atoms tagged 0 stayed where the potentials put them, and those tagged 2 moved as one body. The undoped stacks' and crystalline oxides' values were calculated beforehand in the DFT code, with the same PAW files. A threshold shift is the vacuum step of a blank, which is the same stack with a layer of HfO₂, less this stack's.", "check_against_measurements": "This method missed its check: for six elements, differences between mean shifts were 0.32 V off, where 0.25 was allowed and predicting no change gives 0.44. That supports a large change's direction, and not its size. The other quantities are unchecked. No measured shift was compared for W. Measured with Y alone, in other stacks: −0.14 V for 0.1 nm of its oxide, and −0.22 V for 0.7 nm (Zheng et al., IEEE Transactions on Electron Devices, 2022).", "limits": "There is no silicon channel, gate metal or fixed charge, and the layer was put at the interface by hand. The potentials have no explicit long-range electrostatics. PET-MAD's energies favour large dipoles more than r²SCAN's do, so it probably exaggerates differences between layers. The slab's free faces can set its gap. The melt's height is fixed by an assumed volume for each oxide, which the added thickness mostly repeats.", "note": "This is one small glass. Its step scatters from glass to glass by 0.6 to 1.2 V, depending on the layer, so only the mean of many is a prediction. A state's shares are as the DFT code divides it among the atoms, and another division would give other shares.", "zero_of_the_shifts": "The blank only adds HfO₂ to HfO₂, which should shift nothing, yet its vacuum step lies 0.26 ± 0.05 V from that of the stack with no layer, for an unknown cause. So the zero of these shifts is unsure by about that much, and those from the blank were mostly more negative than the measured ones.", "threshold_shift_of_all_cells_V": {"mean": -0.401, "standard_error": 0.072, "cells": 128, "mean_from_the_stack_with_no_layer": -0.137}, "r2SCAN": {"vacuum_step_hafnia_less_silica_eV": -1.308, "slab_gap_eV": 3.644, "highest_filled_state_shares": {"O": 0.95, "Si": 0.02, "Hf": 0.02, "W": 0.0, "Y": 0.01}, "lowest_empty_state_shares": {"O": 0.43, "Si": 0.0, "Hf": 0.05, "W": 0.47, "Y": 0.06}, "threshold_shift_V": -0.081, "largest_force_left_eV_per_angstrom": 0.409, "dopants": {"W": {"effective_coordination_number": 3.94, "oxygen_bond_angstrom": 1.78, "share_of_its_oxygens_on_Si": 0.0, "share_of_its_oxygens_on_Hf": 0.38}, "Y": {"effective_coordination_number": 5.38, "oxygen_bond_angstrom": 2.246, "share_of_its_oxygens_on_Si": 0.26, "share_of_its_oxygens_on_Hf": 0.59}}, "Si_O_Si_bridges": 44, "oxygens_on_one_Si": 8, "O_O_bonds": 0}, "structure_from_the_learned_potentials": {"cell_angstrom": [10.5, 10.5, 30.0], "elements": "O O O Si O O Si Si O O O O O O Si O O Si Si O O O Si O O Si Si Si Si O O O Si Si O O O O O O O O O Si O Si O O O O O O Si Si Si O Si O Si O Si O O Si O Si Si O O O O O O O Hf O O O Hf O O O Hf O O O O Hf Hf Hf O Hf Hf Hf O Hf Hf O Hf O Hf Hf O O O Hf Hf O O O O O Hf O O O Hf O O O Hf Hf O Hf O Hf Hf O O O O O O O O O Hf O O O O O O O O O W W O Y O O O Y O O O Y Y O O O Y O O Y O", "tags": "00101011101100111000011000001111010101111000110011001100011111110000110021212221121112122211212111211121221221111212221222212111111222112222121211111111111111111111111", "positions_angstrom": [[1.993, 1.491, 9.078], [4.124, 2.274, 7.681], [1.876, 6.883, 12.716], [9.264, 4.665, 6.157], [8.369, 7.932, 15.105], [5.684, 2.677, 5.65], [4.615, 9.866, 9.745], [5.205, 4.001, 10.281], [8.554, 9.118, 10.369], [8.797, 4.752, 7.711], [0.691, 7.858, 10.574], [0.65, 5.533, 9.548], [2.145, 7.383, 8.141], [10.11, 0.345, 8.833], [5.841, 6.214, 12.009], [1.486, 10.124, 18.454], [3.714, 3.48, 9.836], [0.971, 0.713, 8.07], [4.201, 2.12, 6.075], [4.209, 0.537, 5.713], [8.827, 8.846, 6.166], [4.854, 5.325, 11.082], [8.677, 10.443, 9.438], [0.707, 1.694, 6.788], [6.186, 9.282, 6.146], [2.077, 8.446, 6.908], [9.853, 7.606, 6.476], [4.667, 9.713, 6.534], [5.274, 1.537, 11.931], [4.726, 7.206, 12.678], [6.352, 4.293, 9.172], [8.896, 2.245, 12.713], [0.854, 7.152, 9.106], [9.848, 1.811, 11.411], [7.365, 2.613, 7.78], [6.824, 5.355, 12.938], [4.688, 10.034, 8.122], [3.241, 9.235, 10.219], [10.074, 5.727, 11.882], [9.985, 8.178, 12.997], [3.03, 9.128, 13.316], [10.065, 7.369, 8.102], [2.804, 2.816, 5.502], [7.881, 3.848, 8.698], [4.589, 0.8, 10.625], [7.852, 1.311, 13.619], [1.689, 9.894, 7.513], [1.978, 3.761, 7.779], [8.718, 4.185, 10.061], [6.842, 6.97, 10.925], [3.549, 8.567, 6.233], [7.71, 10.076, 8.169], [3.277, 7.535, 13.386], [10.199, 4.69, 10.562], [2.926, 2.761, 8.648], [8.186, 3.61, 5.483], [1.425, 3.113, 6.394], [6.001, 9.299, 10.345], [8.622, 8.795, 13.759], [7.424, 2.479, 14.688], [7.205, 8.521, 11.078], [0.439, 0.704, 11.723], [6.52, 0.881, 12.759], [0.419, 7.194, 12.081], [9.304, 6.249, 5.74], [7.235, 2.443, 6.158], [7.643, 9.903, 6.559], [7.726, 0.898, 5.867], [8.591, 1.277, 10.413], [5.809, 2.932, 11.355], [0.268, 4.088, 5.823], [0.856, 7.983, 5.925], [8.198, 4.827, 24.464], [9.207, 8.229, 20.851], [1.654, 3.074, 24.088], [0.769, 4.81, 16.941], [8.196, 1.328, 24.46], [0.182, 10.076, 22.703], [9.569, 8.325, 22.989], [4.117, 1.256, 20.875], [3.418, 6.865, 14.868], [0.18, 3.077, 22.701], [5.394, 1.356, 18.901], [6.205, 5.826, 15.604], [9.328, 4.915, 20.729], [2.905, 10.082, 22.505], [4.153, 8.422, 20.795], [1.655, 10.075, 24.09], [1.655, 6.574, 24.084], [6.905, 6.575, 24.092], [9.237, 1.401, 20.853], [2.727, 2.875, 20.466], [4.321, 8.327, 22.986], [5.325, 8.572, 18.873], [2.949, 8.327, 24.456], [7.936, 10.08, 20.318], [7.86, 6.448, 20.26], [9.145, 6.619, 18.472], [6.901, 3.075, 24.089], [9.301, 10.089, 18.897], [7.881, 3.07, 20.372], [10.365, 4.855, 18.856], [0.506, 1.326, 24.516], [5.397, 1.676, 16.785], [2.949, 4.825, 24.454], [9.568, 1.325, 22.989], [2.789, 10.122, 20.404], [5.758, 8.329, 24.517], [5.431, 3.074, 22.698], [2.696, 3.098, 15.462], [9.112, 3.202, 18.737], [1.565, 1.19, 20.519], [7.721, 6.702, 16.602], [2.907, 6.577, 22.5], [2.482, 0.081, 15.682], [5.433, 6.577, 22.702], [4.316, 1.325, 22.989], [0.508, 4.828, 24.514], [1.183, 3.463, 19.396], [8.156, 10.076, 22.505], [6.904, 10.076, 24.088], [9.567, 4.826, 22.989], [8.199, 8.325, 24.462], [5.181, 4.722, 19.187], [0.508, 8.323, 24.515], [2.848, 6.777, 20.406], [4.543, 6.492, 16.458], [4.043, 10.207, 18.763], [6.53, 3.137, 18.705], [6.775, 8.166, 20.217], [6.655, 4.799, 20.725], [8.155, 6.576, 22.506], [0.183, 6.575, 22.695], [5.756, 4.825, 24.513], [6.766, 1.367, 20.484], [4.286, 6.618, 18.922], [4.32, 4.825, 22.984], [5.755, 1.325, 24.515], [2.902, 3.071, 22.501], [2.947, 1.327, 24.464], [3.738, 4.836, 20.8], [8.153, 3.079, 22.504], [1.652, 8.466, 20.528], [5.435, 10.076, 22.696], [8.477, 4.93, 15.969], [4.014, 1.525, 12.962], [0.976, 3.408, 15.854], [2.035, 9.361, 16.9], [4.017, 2.944, 19.0], [10.487, 1.453, 18.99], [4.648, 4.638, 17.174], [6.583, 10.16, 18.718], [8.627, 10.441, 14.071], [8.494, 4.41, 13.807], [0.196, 3.202, 11.035], [6.841, 5.82, 18.426], [0.591, 8.449, 16.572], [4.05, 1.453, 15.174], [6.628, 3.65, 16.55], [3.29, 8.161, 17.235], [5.954, 7.902, 17.066], [1.257, 6.245, 19.359], [2.498, 0.013, 11.788], [0.126, 3.734, 14.347], [7.409, 8.7, 12.678], [0.002, 8.266, 19.111], [0.335, 1.989, 16.692]]}, "structure_after_r2SCAN": {"cell_angstrom": [10.5, 10.5, 30.0], "elements": "O O O Si O O Si Si O O O O O O Si O O Si Si O O O Si O O Si Si Si Si O O O Si Si O O O O O O O O O Si O Si O O O O O O Si Si Si O Si O Si O Si O O Si O Si Si O O O O O O O Hf O O O Hf O O O Hf O O O O Hf Hf Hf O Hf Hf Hf O Hf Hf O Hf O Hf Hf O O O Hf Hf O O O O O Hf O O O Hf O O O Hf Hf O Hf O Hf Hf O O O O O O O O O Hf O O O O O O O O O W W O Y O O O Y O O O Y Y O O O Y O O Y O", "tags": "00101011101100111000011000001111010101111000110011001100011111110000110021212221121112122211212111211121221221111212221222212111111222112222121211111111111111111111111", "positions_angstrom": [[1.993, 1.491, 9.078], [4.124, 2.274, 7.681], [1.79, 6.873, 12.548], [9.264, 4.665, 6.157], [8.391, 8.092, 15.008], [5.684, 2.677, 5.65], [4.605, 9.985, 9.743], [5.161, 4.095, 10.216], [8.562, 9.213, 10.388], [8.797, 4.752, 7.711], [0.638, 7.946, 10.502], [0.666, 5.552, 9.551], [2.145, 7.383, 8.141], [10.11, 0.345, 8.833], [5.718, 6.381, 11.787], [1.16, 10.172, 18.042], [3.682, 3.523, 9.817], [0.971, 0.713, 8.07], [4.201, 2.12, 6.075], [4.209, 0.537, 5.713], [8.827, 8.846, 6.166], [4.754, 5.497, 10.839], [8.666, 10.507, 9.424], [0.707, 1.694, 6.788], [6.186, 9.282, 6.146], [2.077, 8.446, 6.908], [9.853, 7.606, 6.476], [4.667, 9.713, 6.534], [5.239, 1.644, 11.83], [4.62, 7.388, 12.447], [6.346, 4.309, 9.135], [8.832, 2.384, 12.64], [0.854, 7.152, 9.106], [9.814, 1.914, 11.379], [7.365, 2.613, 7.78], [6.658, 5.493, 12.717], [4.688, 10.034, 8.122], [3.256, 9.357, 10.289], [9.938, 5.86, 11.783], [9.968, 8.312, 12.905], [2.839, 9.118, 13.328], [10.065, 7.369, 8.102], [2.804, 2.816, 5.502], [7.881, 3.848, 8.698], [4.616, 0.978, 10.476], [7.796, 1.441, 13.52], [1.689, 9.894, 7.513], [1.978, 3.761, 7.779], [8.689, 4.224, 10.06], [6.778, 7.12, 10.763], [3.549, 8.567, 6.233], [7.71, 10.076, 8.169], [3.165, 7.547, 13.203], [10.164, 4.754, 10.549], [2.926, 2.761, 8.648], [8.186, 3.61, 5.483], [1.425, 3.113, 6.394], [6.003, 9.486, 10.369], [8.625, 8.942, 13.658], [7.322, 2.602, 14.584], [7.183, 8.64, 11.036], [0.381, 0.802, 11.738], [6.505, 0.989, 12.627], [0.333, 7.279, 11.987], [9.304, 6.249, 5.74], [7.235, 2.443, 6.158], [7.643, 9.903, 6.559], [7.726, 0.898, 5.867], [8.581, 1.38, 10.346], [5.722, 3.107, 11.387], [0.268, 4.088, 5.823], [0.856, 7.983, 5.925], [7.819, 4.967, 24.042], [8.863, 8.396, 20.448], [1.275, 3.214, 23.666], [0.75, 5.14, 16.625], [7.817, 1.468, 24.038], [-0.196, 10.215, 22.281], [9.19, 8.464, 22.567], [3.72, 1.385, 20.454], [3.37, 6.694, 14.571], [-0.198, 3.216, 22.279], [5.044, 1.465, 18.628], [6.263, 5.799, 15.318], [8.955, 4.995, 20.261], [2.526, 10.222, 22.083], [3.793, 8.552, 20.318], [1.276, 10.215, 23.668], [1.276, 6.714, 23.662], [6.526, 6.715, 23.67], [8.917, 1.573, 20.408], [2.288, 3.021, 20.032], [3.942, 8.467, 22.564], [4.942, 8.678, 18.424], [2.57, 8.467, 24.034], [7.568, 10.155, 19.907], [7.496, 6.542, 19.904], [8.846, 6.842, 18.117], [6.522, 3.214, 23.667], [8.918, 10.225, 18.467], [7.569, 3.172, 20.021], [9.973, 5.0, 18.304], [0.127, 1.466, 24.094], [5.395, 1.816, 16.623], [2.57, 4.964, 24.033], [9.19, 1.465, 22.567], [2.394, 10.256, 19.973], [5.379, 8.469, 24.095], [5.052, 3.214, 22.276], [2.505, 3.512, 14.998], [8.638, 3.314, 18.202], [1.172, 1.32, 20.046], [7.62, 6.852, 16.374], [2.528, 6.717, 22.078], [2.613, 0.564, 15.516], [5.054, 6.717, 22.28], [3.937, 1.464, 22.567], [0.129, 4.968, 24.092], [0.708, 3.613, 19.004], [7.778, 10.215, 22.083], [6.525, 10.215, 23.667], [9.188, 4.966, 22.567], [7.82, 8.465, 24.04], [4.816, 4.799, 18.852], [0.129, 8.462, 24.093], [2.479, 6.886, 19.978], [4.529, 6.466, 16.11], [3.627, 10.355, 18.284], [6.112, 3.223, 18.604], [6.416, 8.237, 19.775], [6.242, 4.982, 20.426], [7.776, 6.715, 22.084], [-0.196, 6.714, 22.273], [5.378, 4.965, 24.091], [6.435, 1.418, 20.187], [3.958, 6.673, 18.472], [3.941, 4.965, 22.562], [5.376, 1.464, 24.093], [2.523, 3.211, 22.08], [2.568, 1.467, 24.042], [3.327, 4.96, 20.393], [7.774, 3.219, 22.083], [1.299, 8.582, 20.186], [5.056, 10.216, 22.274], [8.583, 5.052, 15.947], [3.983, 1.561, 12.859], [0.814, 3.781, 15.465], [2.122, 9.668, 16.522], [3.581, 3.062, 18.572], [10.127, 1.576, 18.478], [4.581, 4.604, 16.786], [6.172, 10.26, 18.378], [8.592, 10.581, 13.97], [8.241, 4.594, 13.708], [0.192, 3.278, 11.006], [6.642, 5.754, 18.092], [0.801, 8.832, 15.824], [4.081, 2.054, 15.028], [6.815, 3.725, 16.597], [3.364, 8.368, 16.73], [5.879, 7.917, 16.783], [0.85, 6.372, 19.004], [2.43, 0.082, 11.845], [-0.067, 4.155, 13.987], [7.373, 8.756, 12.642], [-0.294, 8.452, 18.735], [0.178, 2.344, 16.296]]}, "run_times": ["melt and quench of 2 cells with the learned potential PET-MAD, 64 runs (167 atoms): 2,083 to 6,681 s each on 4 vCPUs (AMD EPYC, Intel Xeon).", "r²SCAN relaxation, 128 runs (167 atoms): 107 to 625 s each on 16 vCPUs (AMD EPYC, Intel Xeon).", "HSE06 single point, 4 runs (167 atoms): 434 to 575 s each on 16 vCPUs (AMD EPYC)."]}